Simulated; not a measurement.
{"formula": "Mg4Sb2O9", "space_group": "P-3c1", "property": "point defect", "of": {"defect": "W on Sb's site"}, "method": {"name": "r²SCAN supercell at one k-point, searched from several starting structures in PBEsol, relaxed in VASP, given its energies by single points in our DFT code, corrected for its size, and set against HSE06's band edges", "program": "VASP 6.6.1 for the supercells' structures, with our DFT code for their energies, our DFT code for the band edges and the permittivity, and pydefect 0.10.1 for the correction", "known_error": "Twenty donors' levels were 0.15 eV from measured ones on average, but the seven deeper than 0.1 eV were 0.4 off and the worst 1.4; formation energies were 0.5 eV off for Schottky and Frenkel pairs, nearly all in halides, and a like calculation of neutral oxygen vacancies was 0.8 eV off. All those tests but the oxygen vacancies' had VASP's energies for the supercells, and not our DFT code's. The cells weren't relaxed again in our DFT code, which would usually change the energies only slightly."}, "notes": ["Charges from +1 to −1 were calculated, in a supercell of 120 atoms whose images lie 10.3 Å apart. There, at one mean-value k-point, away from Γ, VASP relaxed twelve defect structures with PBEsol, and then, with r²SCAN, the best at each charge that the defect held. A relaxation stops, often at its first step in the second functional, once it is predicted to gain under 4 meV more in the first or 8 meV in the second, and that gain is counted. One that runs out of steps may have up to 50 meV left. The size correction (after Kumagai and Oba) uses a static permittivity of 8.3 to 11.1 by axis.", "Spin–orbit coupling is left out, though it is strong in the 5d shell of W, so any level or spin that involves that shell is less sure.", "The remaining notes are on the crystal's structure and ground state.", "The gap in r²SCAN is typically 20 to 30% too narrow, by our tests."], "caution": "Some of these results are doubtful; see the notes after them.", "structure": {"cell": {"a": 5.169, "c": 13.962}, "sites": [["Mg", "4d", "1/3", "2/3", 0.0175], ["Mg", "4d", "1/3", "2/3", 0.3131], ["Sb", "4c", 0, 0, 0.1441], ["O", "6f", 0.2864, 0, 0.25], ["O", "12g", 0.0288, 0.3525, 0.9144]], "relaxed_in": "r²SCAN", "starting_structure": "a calculated one from the Alexandria database"}, "values": {"host_band_gap_eV": 4.82, "stable_charges": [1, 0], "further_charges_may_be_stable": true, "transition_levels": [{"charges": "+1/0", "above_valence_band_eV": null, "below_conduction_band_eV": null}], "formation_energy_with_fermi_level_at_valence_band_top_eV": {"+1": -2.95, "0": null}, "formation_energy_with_fermi_level_in_mid_gap_eV": -0.53, "growth_for_these_energies": {"favours_the_defect": "most", "chemical_potentials_from_elements_at_0_K_eV": {"W": -3.37, "Sb": -0.41}, "in_equilibrium_with": ["solid MgO from the Materials Project", "solid MgSb₂O₄ from the Materials Project", "solid MgWO₄ from the Materials Project"]}, "unpaired_electrons": {"+1": 0, "0": 1}}, "ground_state": {"method": "r²SCAN", "program": "our DFT code", "energy_above_hull_meV_per_atom": 0, "magnetic_order": "none"}, "notes_on_the_results": {"notes": ["Aligned by the mean electrostatic potential, HSE06's valence-band top lies 0.87 eV below r²SCAN's, and its conduction-band bottom 0.27 eV above r²SCAN's, whose gap is 3.68 eV with the supercell's settings. These values leave out spin–orbit coupling, which hardly changes the ground state's gap. Unless it is said below, a deep level stays put while those edges move, so its depth changes by that edge's shift.", "The formation energies and levels are from single points in our DFT code with r²SCAN, at the same k-point, on the structures that VASP relaxed: the perfect cell's and the defect's at charges of +1, 0 and −1, and also as the trapped electron distorts it. The elements' energies are our DFT code's too, as the chemical potentials are. The structures, the spins, the orbitals that decide which states count and the relaxation that follows a capture are VASP's. So are r²SCAN's own gap and band edges above.", "It isn't known whether the defect can turn negative.", "At a charge of +1, it has 6 O at 1.83 to 2.09 Å, where Sb had 6 O at 1.93 to 2.09 Å. At a charge of 0 the defect has the localised electron. 73% of its orbital is on one W, with 17% in all on two O nearby. The W's 6 bonds to O, of 1.83 to 2.09 Å, lengthen by between 0.00 and 0.09 Å.", "The following capture's numbers are only for information, and aren't settled, since the energy of one of its two charges isn't. At a charge of 0 the defect can capture a hole from the valence-band top, which frees 3.52 eV. The atoms then move, by 1.4 amu^½ Å in mass-weighted distance, and give 0.99 eV to phonons, so the emission peaks at 2.53 eV. Of that relaxation, 0.31 eV is the correction for the cell's size, mostly for the ions' polarisation beyond it. The motion and its forces are only those within the cell. By the forces that set off that motion, the phonons' mean energy is 81 meV, and so the Huang–Rhys factor is 12. That makes the band 0.67 eV wide at half its height in the cold, and 0.70 eV at 300 K. The two states' parabolas cross 1.6 eV up, which is the classical barrier to capture without light. Any error in HSE06's gap passes into these energies.", "Where W has a partly filled d or f shell, its levels are less sure, since r²SCAN misplaces such a shell. At a charge of −1 the extra electrons spread widely from each of the search's usual starting structures that settled in PBEsol, whose conduction band lies too low. So four distorted starting structures were relaxed again at a k-point where that band lies 0.70 eV higher. The lowest structure that kept those electrons localised was relaxed in r²SCAN at the usual k-point, and kept them there too.", "At a charge of 0 the electron settles deeply on W, whose empty d levels r²SCAN may put far too low, so that charge's energy and levels aren't settled.", "These numbers aren't settled, and are only for information. With the Fermi level at the valence-band top, the formation energy came out at 0.58 eV at a charge of 0. A localised carrier's energy is from an orbital of the distorted cell without it, and moves with its band edge from r²SCAN to HSE06. Counted from the valence-band top, the runs put the level (+1/0) at 3.52 eV.", "With the Fermi level at the valence-band top, the formation energy is 6.88 eV at a charge of −1. By these runs that charge is never stable, and in a larger cell the defect may not keep it.", "O₂ is taken as no richer than at 1000 K and 1 bar, and all else is at 0 K. With the Fermi level less than 2.95 eV above the valence-band top its energy is below zero, so it would form until it had pushed the Fermi level back.", "Only the nearest neighbours are listed, so longer bonds may be left out. HSE06 often makes so wide a gap too narrow, by a few tenths of an eV or, in the widest, by over 2 eV, so levels may lie further from one edge or both than is given, and one just inside the true gap may be missed. The edges' error also passes into the formation energies of charged states, and of those with a shallow or localised carrier."]}, "run_times": {"this_property": ["Our DFT code, HSE06 single point (30 atoms, 36 k-points): 46 s on 16 vCPUs (AMD EPYC).", "Our DFT code, r²SCAN single point with band energies (30 atoms, 72 k-points, bands at 4 k-points): 16 s on 4 vCPUs (AMD EPYC).", "Our DFT code, r²SCAN DFPT Γ-point phonons, permittivity and Born charges with their ground state (30 atoms, 36 k-points, further k-points of its own for the field's response): 64 s on 16 vCPUs (AMD EPYC).", "pydefect, finite-size charge corrections, 18 runs: 2 to 6 s each on 4 vCPUs, summing to 53 s.", "Our DFT code, r²SCAN single point, 5 runs (120 atoms, 1 k-point): from 50 s to 4.0 min (both of those: charged cell) on 4 vCPUs (Intel Xeon), summing to 11 min.", "Our DFT code, r²SCAN single point with band energies (30 atoms, 72 k-points, bands at 14 k-points): 28 s on 4 vCPUs (Intel Xeon).", "Its runs, timed or not, include those on the perfect crystal, and any on an element, but not those behind its hull of competing phases."]}}